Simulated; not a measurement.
{"property": "segregation of a dopant, solute or vacancy to a planar fault", "host": "Ag", "host_structure": "fcc", "fault": "intrinsic stacking fault on (1 1 1)", "guest": "As on a site of Ag", "series": ["Guests on sites of Ag at the intrinsic stacking fault on (1 1 1) in fcc Ag"], "definition": "A segregation energy is that of the cell with the guest at a site, less that with it at the reference, 13.1 Å from the fault's middle. A negative one means that the fault binds the guest.", "method": "r²SCAN in VASP 6.6.1, with plane waves and PAW, in a fixed periodic cell of 132 sites, in which the faults lie 26 Å apart and the guest 10.1 Å from its images. The learned potential PET-MAD, which knows no charge, relaxed 15 starts, with the guest or its neighbours pushed off each site. r²SCAN relaxed every atom, from each ideal site, with no shake to break a start's symmetry. It took the PAW files Ag and As, and our own optimiser moved the atoms. Any Bader charges are critic2's, on VASP's grid, and any moments are within the PAW spheres. The plane waves had a cutoff of 350 eV, with Gaussian smearing of 0.2 eV, and energies are taken to zero width. It was relaxed on 4×4×1 k-points, and its energy is on 6×6×2. Each final structure was run with and without spin, on the coarser mesh, and the lower state kept. PBEsol and RPBE repeated the main sites as single points on r²SCAN's structures, at 350 and 350 eV. The structures were scaled by 0.987 for PBEsol and 1.026 for RPBE, which brings the pure host to that functional's own volume. There is no spin–orbit coupling, and no vibration or temperature. Neighbours are listed out to 3.54 Å, or to 1.22 times the nearest one's distance if that is more. The clean fault's and the perfect crystal's values are from smaller cells, with their own meshes and cutoffs.", "known_errors": "No segregation energy has been checked directly. The changes that they imply in an intrinsic fault's energy missed their check against four measured alloys of Cu and Ag, with 5 to 10% of solute: all fell, as measured, but the median error was 75% (8 mJ/m²), and the three of Cu fell too far. Wider or longer cells, or denser k-meshes, moved the energies of ten substitutional solutes in nonmagnetic elemental metals by 0.005 eV (5%) on average, and at most by 0.02. Larger cells weren't tried in compounds. A search with three times the starts and no symmetry changed one of 13 cases drawn at random, none of them an interstitial, by over 0.01 eV. That was Ni in TiN, by 0.06, which can leave its site in several directions. A metal's expansion is an estimate, corrected by the finer mesh's stress and a guessed stiffness, and can differ by 0.05 Å from its relaxed structure's. Any checks and tests that are quoted were made in another program, our DFT code, on like cells. On six nonmagnetic solutes in metals, the two programs' segregation energies differed on average by 0.005 eV (6%) in r²SCAN, and 0.006 (9%) in PBEsol and RPBE.", "segregation_energy_on_the_site_nearest_the_fault's_middle_eV": {"r2SCAN": -0.044, "PBEsol": -0.073, "RPBE": -0.024}, "agreement": "The methods agree on the sign. They span 0.049, or 104% of their mean size.", "sites": [{"height_ang": -1.19, "segregation_energy_eV": {"r2SCAN": -0.044, "PBEsol": -0.073, "RPBE": -0.024}, "r2SCAN": {"without_the_guest": {"stacking": "hexagonal", "neighbours_ang": "9 Ag at 2.905, 3 Ag at 2.912"}, "neighbours_ang": "9 Ag at 2.915, 3 Ag at 2.919", "move_off_the_site_ang": 0.0, "bader_charge_e": -0.3, "segregation_on_the_coarser_mesh_eV": -0.037}}, {"height_ang": -3.57, "segregation_energy_eV": {"r2SCAN": -0.019, "PBEsol": -0.036, "RPBE": -0.008}, "r2SCAN": {"without_the_guest": {"stacking": "cubic", "neighbours_ang": "12 Ag at 2.905"}, "neighbours_ang": "9 Ag at 2.914, 3 Ag at 2.918", "move_off_the_site_ang": 0.0, "bader_charge_e": -0.3, "segregation_on_the_coarser_mesh_eV": -0.008}}, {"height_ang": -5.94, "segregation_energy_eV": {"r2SCAN": -0.006}, "r2SCAN": {"without_the_guest": {"stacking": "cubic", "neighbours_ang": "12 Ag at 2.904"}, "neighbours_ang": "9 Ag at 2.915, 3 Ag at 2.919", "move_off_the_site_ang": 0.0, "bader_charge_e": -0.3, "segregation_on_the_coarser_mesh_eV": -0.006}}, {"height_ang": -10.68, "segregation_energy_eV": {"r2SCAN": -0.001}, "r2SCAN": {"without_the_guest": {"stacking": "cubic", "neighbours_ang": "12 Ag at 2.904"}, "neighbours_ang": "12 Ag at 2.916", "move_off_the_site_ang": 0.0, "bader_charge_e": -0.3, "segregation_on_the_coarser_mesh_eV": -0.001}}, {"height_ang": -13.05, "role": "the reference", "stands_at_eV": 0.0, "r2SCAN": {"without_the_guest": {"stacking": "cubic", "neighbours_ang": "12 Ag at 2.904"}, "neighbours_ang": "12 Ag at 2.916", "move_off_the_site_ang": 0.0, "bader_charge_e": -0.3}}], "change_in_the_fault's_energy_for_each_percent_of_those_sites_mJ_per_m2": {"about": "It's an estimate for dilute guests spread at random, with no segregation. One part sums the energies on the 6 atomic planes of Ag nearest the fault, and is uncertain by about 0.7, from the reference alone. The other is from the clean fault's energies in our DFT code under biaxial strains of ±2%, as each per cent changes the lattice by +0.041%, taken as alike along all axes.", "r2SCAN": -3.0, "its_parts": {"from_the_sites": -3.1, "from_the_lattice": 0.1}}, "relaxation_volume_at_the_reference_from_the_cell's_pressure_r2SCAN_ang3": 2.2, "clean_fault_r2SCAN": {"energy_mJ_per_m2": 19.3, "expansion_along_the_normal_ang": 0.02, "volume_for_each_site_ang3": 17.33}, "perfect_crystal_r2SCAN": {"space_group": "Fm-3m (225)", "unstrained_cell_to_which_the_indices_refer": {"a_ang": 4.106, "b_ang": 4.106, "c_ang": 4.106, "alpha": 90.0, "beta": 90.0, "gamma": 90.0}, "bulk_modulus_at_fixed_shape_and_sites_GPa": 103}, "structures_r2SCAN": {"about": "The atoms are those nearest the guest, in Å from it, with z along the fault's normal.", "cell_ang": [[8.711, -5.029, 0.0], [0.0, 10.058, 0.0], [0.0, 0.0, 26.105]], "at_a_height_of_-1.19_ang": ["As 0.000 0.000 0.000", "Ag 1.457 2.523 -0.002", "Ag 2.914 0.001 -0.002", "Ag -1.456 -2.524 -0.002", "Ag 1.456 -2.524 -0.002", "Ag -2.914 0.001 -0.002", "Ag -1.457 2.523 -0.002", "Ag 1.456 0.840 -2.385", "Ag 0.000 -1.681 -2.385", "Ag -1.456 0.840 -2.385", "Ag 1.456 0.841 2.386", "Ag 0.000 -1.681 2.386", "Ag -1.456 0.841 2.386", "Ag -2.910 -1.680 2.386", "Ag 2.910 -1.680 2.386", "Ag 0.000 3.361 2.386", "Ag -2.911 -1.681 -2.385", "Ag 2.911 -1.681 -2.385", "Ag 0.000 3.361 -2.385", "Ag 0.000 0.000 4.754", "Ag -4.355 -2.514 -0.002", "Ag 0.000 5.029 -0.002", "Ag 4.355 -2.514 -0.002", "Ag 2.901 3.353 -2.382", "Ag 4.354 0.836 -2.382", "Ag -1.453 -4.189 -2.382", "Ag 1.453 -4.189 -2.382", "Ag -4.354 0.836 -2.382", "Ag -2.901 3.353 -2.382", "Ag 2.903 3.353 2.382"], "at_the_reference": ["As 0.000 0.000 0.000", "Ag 1.457 2.524 0.000", "Ag 2.914 0.000 0.000", "Ag -1.457 -2.524 0.000", "Ag 1.457 -2.524 0.000", "Ag -2.914 0.000 0.000", "Ag -1.457 2.524 0.000", "Ag 1.457 0.841 -2.385", "Ag -1.457 -0.841 2.385", "Ag 1.457 -0.841 2.385", "Ag 0.000 -1.682 -2.385", "Ag 0.000 1.682 2.385", "Ag -1.457 0.841 -2.385", "Ag 2.914 1.682 2.385", "Ag -2.914 -1.682 -2.385", "Ag 0.000 -3.365 2.385", "Ag 2.914 -1.682 -2.385", "Ag -2.914 1.682 2.385", "Ag 0.000 3.365 -2.385", "Ag -4.353 -0.835 2.375", "Ag 2.899 3.352 -2.375", "Ag -2.899 -3.352 2.375", "Ag 4.353 0.835 -2.375", "Ag -1.454 -4.187 -2.375", "Ag 2.899 -3.352 2.375", "Ag 1.454 -4.187 -2.375", "Ag 4.353 -0.835 2.375", "Ag -4.353 0.835 -2.375", "Ag -1.454 4.187 2.375", "Ag -2.899 3.352 -2.375"]}, "run_times": ["r²SCAN relaxation of the perfect crystal, in VASP (1 atoms): 360 s on 16 vCPUs (AMD EPYC).", "r²SCAN relaxation of a fault, with single points of it and of the perfect crystal, in VASP (11 atoms): 1,872 s on 32 vCPUs (AMD EPYC).", "a search of a guest's sites and forms on the learned potential PET-MAD (132 atoms): 59 s on 16 vCPUs (Intel Xeon).", "r²SCAN runs of the wide cell without a guest, in VASP, 2 runs (132 atoms): 3,610 to 11,358 s each on 32 vCPUs (AMD EPYC, Intel Xeon).", "r²SCAN relaxation and single point of a guest at one site, in VASP, 5 runs (132 atoms): 4,150 to 7,924 s each on 32 vCPUs (AMD EPYC).", "PBEsol search for the perfect crystal's volume, in VASP (1 atoms): 79 s on 16 vCPUs (AMD EPYC).", "PBEsol single points on r²SCAN's structures, in VASP, 3 runs (132 atoms): 2,505 to 3,889 s each on 32 vCPUs (AMD EPYC).", "RPBE search for the perfect crystal's volume, in VASP (1 atoms): 108 s on 16 vCPUs (AMD EPYC).", "RPBE single points on r²SCAN's structures, in VASP, 3 runs (132 atoms): 2,698 to 4,101 s each on 32 vCPUs (AMD EPYC, Intel Xeon)."]}